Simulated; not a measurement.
{"formula": "C4H8N2O2S", "space_group": "P-1", "property": "refractive index and optical absorption", "method": {"name": "r²SCAN+rVV10 by independent particles, moved to HSE06's gap, without excitons, local fields, phonons or spin–orbit coupling", "program": "dft", "known_error": "In our tests on three crystals of molecules or rare-gas atoms the refractive index was 6 to 9% too high, partly because their relaxed cells are denser than the measured ones."}, "notes": ["Local fields, which are strong in a molecule or a molecular ion, would lower the index most along its bonds, and can halve the birefringence, though they hardly changed a carbonate's.", "The onsets rest on HSE06's gap, which is too narrow in such crystals, and leave out excitons, which lower a real edge and so take back much of that error, or reverse it. In our two tests, that gap lay 0.3 and 0.4 eV above the measured edge of absorption.", "Coordinates of k are in the reciprocal axes of the conventional cell.", "The remaining notes are on the crystal's structure and ground state.", "In a crystal of molecules, the gap in r²SCAN+rVV10 was typically 35 to 45% narrower than by G₀W₀ in our tests."], "values": {"refractive_index_at_long_wavelengths": 1.85, "electronic_permittivity": 3.41, "refractive_index_at_589_nm": 1.94, "refractive_index_at_589_nm_by_polarisation": {"at 21° from b": 1.55, "at 32° from a": 1.94, "at 15° from c": 2.26}, "birefringence_at_long_wavelengths": 0.544, "birefringence_at_589_nm": 0.706, "abbe_number": 11, "onset_of_direct_absorption_at_1_per_μm_eV": 3.51, "onset_above_band_gap_eV": 0.05, "onset_of_direct_absorption_at_10_per_μm_eV": 3.54, "direct_absorption_at_589_nm_per_μm": 0, "efficiency_of_an_ideal_solar_cell_0.5_μm_thick_by_direct_absorption_percent": 1.2}, "structure": {"cell": {"a": 5.666, "b": 6.828, "c": 8.629, "alpha": 104.63, "beta": 89.87, "gamma": 105.62}, "sites": [["C", "2i", 0.0023, 0.0021, 0.242], ["C", "2i", 0.2615, 0.6082, 0.3803], ["C", "2i", 0.4402, 0.225, 0.9741], ["C", "2i", 0.4812, 0.2535, 0.8201], ["H", "2i", 0.0636, 0.9083, 0.1363], ["H", "2i", 0.0567, 0.8689, 0.783], ["H", "2i", 0.0661, 0.532, 0.3789], ["H", "2i", 0.154, 0.0652, 0.334], ["H", "2i", 0.165, 0.5842, 0.1366], ["H", "2i", 0.2596, 0.1607, 1.0087], ["H", "2i", 0.3116, 0.7554, 0.4755], ["H", "2i", 0.366, 0.5042, 0.4037], ["O", "2i", 0.1572, 0.6438, 0.9314], ["O", "2i", 0.4355, 0.7377, 0.7687], ["N", "2i", 0.3052, 0.6464, 0.2238], ["N", "2i", 0.3798, 0.7164, 0.9049], ["S", "2i", 0.2386, 0.1609, 0.6726]], "relaxed_in": "r²SCAN+rVV10", "starting_structure": "a measured one from the Crystallography Open Database"}, "ground_state": {"method": "r²SCAN+rVV10", "program": "dft", "energy_above_hull_meV_per_atom": 367, "magnetic_order": "none"}, "notes_on_the_results": {"notes": ["Every transition is moved up by 0.78 eV, which makes the least direct gap 3.51 eV, as in HSE06. The band gap in HSE06 is 3.46 eV, and without phonons nothing is absorbed between the two.", "The transition across r²SCAN+rVV10's least direct gap, at a point near k = (0.42, −0.48, 0.22), is weak: its Kane energy 2|p|²/m is 0.50 eV, as a mean over polarisations. No transition at that point up to 3.0 eV higher has a mean Kane energy of 1 eV. But absorption is strong just above that gap, so the transition across the least direct gap doesn't describe the edge.", "Some polarisation reaches 1 per μm at 3.51 eV, and at 3.78 eV all of them do, a spread of 0.27 eV. The first polarisation lies at 15° from c and the last at 16° from b, 87° apart.", "Up to 11 eV, the mean ε₂, smoothed by 0.1 eV, has 7 peaks, of which the lowest in energy and the most prominent are 5.8 at 3.8 eV, 2.0 at 4.6 eV, 1.5 at 5.5 eV and 2.9 at 8.9 eV.", "The remaining notes are on the crystal's structure and ground state.", "Its volume ends 5% smaller than in the measured structure from which it began. The calculation leaves out thermal and zero-point expansion."]}, "run_times": {"this_property": ["HSE06 single point with band energies (34 atoms, 36 k-points, bands at 9 k-points): 22 s on 16 vCPUs (AMD EPYC).", "r²SCAN+rVV10 single point with independent-particle optics (34 atoms, 60 k-points, 131 bands, k·p interpolation between the k-points): 23 s on 16 vCPUs (AMD EPYC).", "r²SCAN+rVV10 single point with independent-particle optics (34 atoms, 60 k-points, 1 k-point for the optics, 47 empty bands): 17 s on 16 vCPUs (AMD EPYC).", "Together these used 17 vCPU-minutes."]}}